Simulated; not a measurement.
{"fragment": "SiH3Cl", "formula": "SiH3Cl", "face": "CsCl-type RuSi(110)", "about": "Part of a network of reactions for the thermal atomic layer deposition of RuSi on itself. The slab was cut from the crystal at rev-vdW-DF2's lattice (a = 2.931 Å), and is 6.3 Å thick, with its lowest 50% of atoms held and Ru and Si outermost. In rev-vdW-DF2 it had the lowest surface energy of 8 endings of 5 low-index faces that aren't polar, each in its smallest cell, at chemical potentials midway between those of the film's equilibria with its two neighbouring solids. In rev-vdW-DF2's tests of this slab with Cl, CO and an adatom, a finer k-mesh than the energies' moved an energy of adsorption by up to 0.03 eV (1.5%), a wider cell (where the site was the same) by 0.02 eV (1.1%), and more held layers by 0.04 eV (2.2%), where the percentages are of those energies' mean size. The film is taken to be this form of the crystal, though it may grow in another, or be amorphous.", "method": "Plane-wave PAW DFT. rev-vdW-DF2 made the structures and vibrations, from starts that learned potentials proposed, and r²SCAN+rVV10, optB88-vdW and RPBE are single points on those structures. optB88-vdW is close kin to rev-vdW-DF2, so their agreement shows little, and RPBE has no dispersion, so it binds large fragments too weakly. A star marks what is adsorbed. Each fragment is alone in its cell on a clean face, where a film that grows is crowded and rough. Energies are electronic, with no zero-point energy unless they say so. The slab is Ru32Si32, with its lowest 32 atoms held, in a cell of 0.97 nm² by 25 Å, with a dipole correction. Its k-mesh is 2×2 shifted for structures and 3×3 for energies, which are extrapolated from a Gaussian smearing of 0.2 eV. Each energy had a search for lower electronic states. rev-vdW-DF2's also tested for a magnet, and the other methods have spin only where it found one. Free molecules and solids were relaxed in rev-vdW-DF2 too, in cells and meshes of their own, and each method has one cutoff for them and the slab. Atoms count as bonded within 1.22 times the sum of their covalent radii plus 0.1 Å, and hollows of different stacking aren't told apart. Wavenumbers are with the slab held still, so by the reduced mass the stretch of a bond to one of its atoms is too low, by up to about half where that atom is much the lighter.", "search": "The learned potential PET-MAD relaxed 40 starts, which were made by bringing the free molecule down onto the face, and as that could put its centre on the slab, 24 more that were docked. It then tried 16 changes to the lowest. Another learned potential relaxed 96 more starts. DFT relaxed 2 of the proposed structures.", "known_errors": ["Against 9 binding energies of H, O and small molecules on Ru, Rh and Ir, derived from measurements, the mean absolute error was 0.33 eV (29% of the mean size) in rev-vdW-DF2, 0.49 (43%) in r²SCAN+rVV10, 0.33 (29%) in optB88-vdW and 0.29 (25%) in RPBE. In rev-vdW-DF2, all of them were too strong. RPBE's error is mostly that of NH₃ and two alkanes, which it binds too weakly or not at all. In rev-vdW-DF2, 7 differences between them of over 0.2 eV (0.61 on average) were 25% off, and 100% had the right sign. So rev-vdW-DF2 missed our pass mark (0.2 eV and 25%, with differences under 50% off and 85% right in sign). Trends between faces are barely tested. No measured case had a halogen, a precursor or a large ligand, or was on Mo or a compound.", "A random 75 early fragments were searched again, about three times as hard and from another seed. In rev-vdW-DF2 that found a state over 0.1 eV lower (3% of a mean formation energy) in 6 of them, by at most 0.8 eV. The larger ones among them had had about 50 to 65 starts on PET-MAD, where later ones have 112."], "first_starts_that_became_something_else_on_PET-MAD": {"SiH2Cl* + H*": 25}, "adsorption_energy_eV": {"reaction": "SiH3Cl(g) → SiH3Cl*", "rev-vdW-DF2": -1.68, "r²SCAN+rVV10": -1.9, "optB88-vdW": -1.5, "RPBE": -0.93, "range": "0.97 eV, 65% of their mean size (0.40 eV without RPBE)", "signs": "agree"}, "formation_energy_eV": {"reaction": "SiH4(g) + HCl(g) → SiH3Cl* + H2(g)", "rev-vdW-DF2": -2.44, "r²SCAN+rVV10": -2.69, "optB88-vdW": -2.28, "RPBE": -1.61, "range": "1.08 eV, 48% of their mean size (0.41 eV without RPBE)", "signs": "agree"}, "desorption": {"about": "Whole, by detailed balance with an ideal gas, assuming that every collision sticks with no barrier, on 15 sites a nm². It may react sooner. The adsorbate's atoms vibrate harmonically on a rigid slab, with imaginary modes and those under 50 cm⁻¹ raised to that, which understates the entropy of what is loosely bound.", "°C": [200, 300, 400], "rev-vdW-DF2_zero_point_change_on_adsorbing_eV": -0.02, "free_energy_of_adsorption_at_10_Pa_eV": {"rev-vdW-DF2": [-0.48, -0.23, 0.01], "r²SCAN+rVV10": [-0.69, -0.45, -0.2], "optB88-vdW": [-0.29, -0.05, 0.2], "RPBE": [0.27, 0.52, 0.77]}, "log10_rate_constant_per_s": {"rev-vdW-DF2": [-1.1, 1.9, 4.0], "r²SCAN+rVV10": [-3.4, 0.0, 2.4], "optB88-vdW": [0.9, 3.6, 5.4], "RPBE": [6.9, 8.5, 9.7], "range": [10.3, 8.5, 7.3], "range_without_RPBE": [4.3, 3.6, 3.0]}}, "in_rev-vdW-DF2": {"bonded": "Si to 2 Ru; H to 1 Ru (×2)", "bonds_to_the_slab_Å": {"Si1–Ru(s)": [2.43, 2.43], "H2–Ru(s)": [1.68], "H4–Ru(s)": [1.68]}, "own_bonds_Å": {"Si1–H2": 1.82, "Si1–H3": 1.49, "Si1–H4": 1.81, "Si1–Cl5": 2.09}, "bader_charge_e": 0.03, "bader_charges_e": {"Si1": 2.01, "H2": -0.3, "H3": -0.63, "H4": -0.3, "Cl5": -0.74}, "work_function_eV": {"clean": 5.14, "with_it": 5.18}, "d_band_centre_of_the_bonded_atoms_when_clean_eV": -1.33, "largest_move_of_a_slab_atom_Å": 0.19, "wavenumbers_cm-1": "55 72 149 214 294 378 403 496 650 783 815 844 1735 1747 2162", "structure_Å": "Si1 0.00 0.00 1.98; H2 1.04 1.46 1.69; H3 -0.96 0.68 2.89; H4 -1.03 -1.47 1.69; Cl5 1.33 -0.94 3.29; Ru(s) 0.89 1.17 0.04; Ru(s) -0.80 -1.23 0.04"}, "doubts": ["Some of these results are doubtful; see the notes after them."], "notes_on_the_results": {"doubts": ["In DFT 1 of its 2 starts didn't stay whole, and the lowest of those became SiH2Cl* + H*, so this minimum may be a high and short-lived one, whose energy is no guide to how strongly the face binds it."]}, "run_times": ["a search for a fragment's poses with the learned potential PET-MAD (69 atoms): 256 s on 16 vCPUs (AMD EPYC).", "relaxations with a learned potential, and not DFT (69 atoms): 13 s on one shared H100.", "rev-vdW-DF2 relaxation of a slab, 3 runs (64 to 69 atoms): 22 to 150 s each on 16 vCPUs (AMD EPYC).", "rev-vdW-DF2 single point on a slab, with a search for lower electronic states, 3 runs (64 to 69 atoms): 13 to 240 s each on 16 vCPUs (AMD EPYC).", "r²SCAN+rVV10 single point on a slab, with a search for lower electronic states, 2 runs (64 to 69 atoms): 79 to 131 s each on 16 vCPUs (AMD EPYC).", "optB88-vdW single point on a slab, with a search for lower electronic states, 2 runs (64 to 69 atoms): 22 to 46 s each on 16 vCPUs (AMD EPYC).", "RPBE single point on a slab, with a search for lower electronic states, 2 runs (64 to 69 atoms): 19 to 33 s each on 16 vCPUs (AMD EPYC, Intel Xeon).", "rev-vdW-DF2 force constants of an adsorbate by finite differences in the DFT code (69 atoms): 376 s on 16 vCPUs (AMD EPYC)."]}